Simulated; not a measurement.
{"formula": "Li2SnO3", "space_group": "C2/c", "property": "spin–orbit splittings at the band edges", "method": {"name": "r²SCAN with spin–orbit coupling", "program": "dft", "known_error": "In our tests on 11 semiconductors with no atom heavier than tellurium, r²SCAN's split-off energies were typically 5% under the measured ones (in Carrier and Wei, arXiv:cond-mat/0403409), while its gaps are usually too narrow, and its spin splittings have had only one test against measurement (Sakano et al., arXiv:1205.3005)."}, "notes": ["The bands, and so the gap, were made self-consistent with spin–orbit coupling, with no atom moved.", "The crystal has an inversion, which with time reversal keeps every level twofold, so no band's spins are split.", "Coordinates of k are in the reciprocal axes of the conventional cell.", "The remaining notes are on the crystal's structure and ground state.", "The gap in r²SCAN is typically 20 to 30% too narrow, by our tests."], "structure": {"cell": {"a": 5.287, "b": 9.182, "c": 9.984, "beta": 100.33}, "sites": [["Li", "4c", 0.25, 0.25, 0], ["Li", "4e", 0, 0.5852, 0.25], ["Li", "8f", 0.2354, 0.4222, 0.4991], ["Sn", "4e", 0, 0.2497, 0.25], ["Sn", "4e", 0, 0.9172, 0.25], ["O", "8f", 0.1108, 0.0832, 0.1331], ["O", "8f", 0.1346, 0.4076, 0.1305], ["O", "8f", 0.1362, 0.2404, 0.6331]], "relaxed_in": "r²SCAN", "starting_structure": "a calculated one from the Materials Project"}, "values": {"r²SCAN_gap_without_the_coupling_eV": 4.12, "r²SCAN_gap_with_the_coupling_eV": 4.12, "valence_top_at": "zone-boundary point k = (0, 1, 0)", "conduction_bottom_at": "Γ", "valence_spin_splitting_meV": 0, "valence_spin_splitting_coefficient_α_eV_Å": 0, "conduction_spin_splitting_meV": 0, "conduction_spin_splitting_coefficient_α_eV_Å": 0}, "ground_state": {"method": "r²SCAN", "program": "dft", "energy_above_hull_meV_per_atom": 0, "magnetic_order": "none"}, "notes_on_the_results": {"notes": ["Without the coupling, neither edge is a threefold level that lies clear of the other bands, so no split-off energy is given."]}, "run_times": {"this_property": ["r²SCAN+SOC single point with band energies (24 atoms, 45 k-points, with a search for the band edges over many further k-points): 24 s on 16 vCPUs (AMD EPYC)."]}}